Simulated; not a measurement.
{"formula": "NH4CH2O2N", "space_group": "Ibam", "property": "Bader charges", "method": {"name": "r²SCAN+rVV10, with Bader's analysis of the density", "program": "our DFT code", "known_error": "In our tests on over 100 crystals, our DFT code's and VASP's mean charges of an element differed by 0.01 e in the median, and by about 0.3 e at most, in perchlorates, where our DFT code's match a calculation with all the electrons."}, "notes": ["Sites are numbered by element in the order of the structure's list, and are given only where an element's atoms differ by 0.05 e or more.", "A Bader charge is not an oxidation state: in a salt it's usually smaller, and in an alloy it also counts how the atoms share the space.", "Our own script averages the atoms' charges, and gives any maximum of the density on a bond between two like atoms of a non-metal or metalloid to those atoms.", "The remaining notes are on the crystal's structure and ground state.", "In a crystal of molecules, the gap in r²SCAN+rVV10 was typically 35 to 45% narrower than by G₀W₀ in our tests."], "structure": {"cell": {"a": 9.282, "b": 9.738, "c": 7.429}, "sites": [["C", "8j", 0.0289, 0.2225, 0], ["H", "8j", 0.1034, 0.9473, 0], ["H", "8j", 0.1914, 0.7863, 0], ["H", "16k", 0.1222, 0.4439, 0.1611], ["H", "16k", 0.2499, 0.0661, 0.177], ["O", "8j", 0.0272, 0.3531, 0], ["O", "8j", 0.1447, 0.151, 0], ["N", "8f", 0.314, 0, 0.25], ["N", "8j", 0.0995, 0.8433, 0]], "relaxed_in": "r²SCAN+rVV10", "starting_structure": "a calculated one from the Materials Project"}, "values": {"mean_charges_e": {"C": 2.2, "H": 0.5, "O": -1.31, "N": -1.28}, "charges_of_unlike_sites_e": {"H1": 0.46, "H2": 0.48, "H3": 0.52, "H4": 0.5, "N1": -1.23, "N2": -1.33}, "mean_basin_volumes_Å3": {"C": 3.8, "H": 2.5, "O": 16.1, "N": 16.1}}, "ground_state": {"method": "r²SCAN+rVV10", "program": "our DFT code", "energy_above_hull_meV_per_atom": 0, "magnetic_order": "none"}, "run_times": {"this_property": ["Our DFT code, r²SCAN+rVV10 single point with Bader charges (44 atoms, 5×5×5 k-mesh): 14 s on 16 vCPUs (AMD EPYC)."]}}